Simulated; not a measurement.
{"formula": "YBiO4", "space_group": "P2_1/c", "property": "dielectric response", "method": {"name": "r²SCAN perturbation theory, at 0 K", "program": "dft", "known_error": "In our tests of r²SCAN on salts of Pb or Bi, without spin–orbit coupling, the static permittivity was typically 17% from the measured one and up to 68% (12 crystals), and no electronic permittivity under 10 was compared with a measurement."}, "notes": ["The indices and the reflectance, at normal incidence, hold well below the gap and above the vibrations, and the polarisability is by Clausius and Mossotti's relation. A single permittivity is a mean over directions, and the single index and the reflectance follow from the mean electronic permittivity. The principal indices are listed lowest first, and the birefringence is their spread.", "Tensors have x along a and y in the plane of a and b, and a Born tensor is that of the atom at its site's listed position, with a row for each direction of the field. An element's sites are numbered in the structure's order.", "The listed frequencies are harmonic, at Γ and transverse, with each degenerate set given once. Stability away from Γ wasn't calculated.", "The remaining notes are on the crystal's structure and ground state.", "The gap in r²SCAN is typically 20 to 30% too narrow, by our tests."], "caution": "Some of these results are doubtful; see the notes after them.", "values": {"static_permittivity": 18.9, "electronic_permittivity": 5.37, "ionic_permittivity": 13.5, "refractive_index": 2.32, "principal_refractive_indices": [2.261, 2.302, 2.386], "birefringence": 0.126, "reflectance_below_the_gap": 0.158, "electronic_polarisability_Å3_per_formula_unit": 11.4, "static_permittivity_tensor": [[16.8, 0, 2.0], [0, 22.6, 0], [2.0, 0, 17.3]], "electronic_permittivity_tensor": [[5.32, 0, 0.28], [0, 5.3, 0], [0.28, 0, 5.49]], "born_charges_e": [{"site": "Y", "mean": 4.04, "tensor": [[4.13, 0.48, 0.04], [-0.04, 4.24, 0.14], [0.04, -0.09, 3.77]]}, {"site": "Bi", "mean": 5.02, "tensor": [[4.62, -0.45, 0.16], [0.54, 5.02, -0.36], [0.05, 0.93, 5.41]]}, {"site": "O1", "mean": -2.44, "tensor": [[-2.88, 0.17, -0.24], [-0.02, -2.38, 0.34], [-0.07, 0.3, -2.07]]}, {"site": "O2", "mean": -2.28, "tensor": [[-1.89, 0.29, -0.14], [0.33, -2.4, 0.46], [-0.17, 0.43, -2.54]]}, {"site": "O3", "mean": -2.22, "tensor": [[-1.49, -0.37, 0.21], [-0.37, -2.12, -0.13], [0.1, -0.04, -3.04]]}, {"site": "O4", "mean": -2.12, "tensor": [[-2.49, -0.67, -0.04], [-0.52, -2.36, -0.44], [0.05, -0.44, -1.52]]}], "infrared_active_frequencies_cm-1": [95, 117, 125, 143, 147, 159, 170, 181, 181, 186, 193, 220, 234, 240, 263, 271, 288, 322, 343, 368, 401, 405, 432, 455, 471, 506, 528, 555, 584, 599, 628, 633, 670], "permittivity_that_each_adds": [3.1, 0.7, 0.28, 0.18, 0.65, 0.77, 0.03, 0.52, 0.01, 0.0, 0.49, 0.48, 0.21, 0.21, 0.29, 0.83, 0.03, 1.33, 0.0, 0.89, 0.9, 0.15, 0.35, 0.29, 0.31, 0.25, 0.0, 0.02, 0.07, 0.16, 0.01, 0.02, 0.01], "other_optical_frequencies_cm-1": [70, 75, 95, 106, 119, 133, 145, 159, 164, 168, 168, 206, 218, 250, 251, 272, 297, 298, 316, 337, 342, 370, 387, 412, 433, 444, 453, 481, 486, 517, 568, 574, 602, 605, 640, 654], "highest_polar_longitudinal_frequency_cm-1": 678}, "structure": {"cell": {"a": 7.716, "b": 5.446, "c": 7.712, "beta": 96.36}, "sites": [["Y", "4e", 0.1343, 0.2315, 0.3858], ["Bi", "4e", 0.3389, 0.7275, 0.1795], ["O", "4e", 0.1085, 0.5074, 0.1663], ["O", "4e", 0.1623, 0.0037, 0.112], ["O", "4e", 0.3296, 0.5941, 0.9249], ["O", "4e", 0.419, 0.0986, 0.8215]], "relaxed_in": "r²SCAN", "starting_structure": "a calculated one from the Alexandria database"}, "ground_state": {"method": "r²SCAN", "program": "dft", "energy_above_hull_meV_per_atom": 0, "magnetic_order": "none"}, "notes_on_the_results": {"notes": ["The k-mesh may be coarse for the vibrations. It wasn't refined further, since a small error in their forces would change the static permittivity by under 4%.", "The least direct gap is only 1.43 eV in r²SCAN, whose gaps are usually too narrow, and spin–orbit coupling is left out, so the electronic permittivity and the figures that follow from it may be far off.", "Of the 13.5 that the ions add to the mean permittivity, 3.10 comes from the vibration at 95 cm⁻¹ (kinetic energy 59% O and 40% Y) and 1.33 from that at 322 cm⁻¹ (92% O). The polar vibrations' mean frequency, weighted by what each adds and taken over inverse squares, is 153 cm⁻¹.", "The lowest optical vibration's kinetic energy is 53% Bi, 33% Y and 14% O, and the highest one's 98% O.", "The structure's symmetry forbids piezoelectricity."]}, "run_times": {"this_property": ["r²SCAN DFPT Γ-point phonons, permittivity and Born charges with their ground state (24 atoms, 72 k-points, further k-points of its own for the field's response): 6.9 min on 16 vCPUs (Intel Xeon)."]}}